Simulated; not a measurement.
{"fragment": "Mo(HBr)(NH)", "formula": "MoH2NBr", "face": "β-Mo₂N(001)", "about": "Part of a network of reactions for the thermal atomic layer deposition of Mo2N on itself. The slab was cut from the crystal at rev-vdW-DF2's lattice (a = 4.244, c = 7.987 Å), and is 10.3 Å thick, with its lowest 67% of atoms held and Mo and N outermost. In rev-vdW-DF2 it had the lowest surface energy of 12 endings with the film's own formula, of 8 low-index faces that aren't polar, each in its smallest cell. In rev-vdW-DF2's tests of this slab with Cl, CO and an adatom, a finer k-mesh than the energies' moved an energy of adsorption by up to 0.03 eV (1.3%), a wider cell (where the site was the same) by 0.01 eV (0.4%), and more held layers by 0.01 eV (0.6%), where the percentages are of those energies' mean size. In rev-vdW-DF2 3.5% of the bulk crystal's phonon modes are imaginary, down to 125i cm⁻¹, so it may distort, though this slab didn't. By that functional's static energies this ending would take up more N wherever the film is stable, so a lone fragment here binds to a face that would probably be partly covered. Vibrations are taken on a rigid slab, so by the reduced mass the stretch of a bond to one of its N, other than H's, can be a quarter or more too low. The film is taken to be this form of the crystal, though it may grow in another, or be amorphous.", "method": "Plane-wave PAW DFT. rev-vdW-DF2 made the structures and vibrations, from starts that learned potentials proposed, and r²SCAN+rVV10, optB88-vdW and RPBE are single points on those structures. optB88-vdW is close kin to rev-vdW-DF2, so their agreement shows little, and RPBE has no dispersion, so it binds large fragments too weakly. A star marks what is adsorbed. Each fragment is alone in its cell on a clean face, where a film that grows is crowded and rough. Energies are electronic, with no zero-point energy unless they say so. The slab is Mo72N36, with its lowest 72 atoms held, in a cell of 1.08 nm² by 27.5 Å, with a dipole correction. Its k-mesh is 2×2 shifted for structures and 3×3 shifted for energies, which are extrapolated from a Gaussian smearing of 0.2 eV. Each energy had a search for lower electronic states. rev-vdW-DF2's also tested for a magnet, and the other methods have spin only where it found one. Free molecules and solids were relaxed in rev-vdW-DF2 too, in cells and meshes of their own, and each method has one cutoff for them and the slab. Atoms count as bonded within 1.22 times the sum of their covalent radii plus 0.1 Å, and hollows of different stacking aren't told apart. Wavenumbers are with the slab held still, so by the reduced mass the stretch of a bond to one of its atoms is too low, by up to about half where that atom is much the lighter.", "search": "The learned potential PET-MAD relaxed 112 starts, which were made by docking it at random sites. It then tried 64 changes to the lowest. Another learned potential relaxed 144 more starts. DFT relaxed 5 of the proposed structures.", "known_errors": ["Against 9 binding energies of H, O and small molecules on Ru, Rh and Ir, derived from measurements, the mean absolute error was 0.33 eV (29% of the mean size) in rev-vdW-DF2, 0.49 (43%) in r²SCAN+rVV10, 0.33 (29%) in optB88-vdW and 0.29 (25%) in RPBE. In rev-vdW-DF2, all of them were too strong. RPBE's error is mostly that of NH₃ and two alkanes, which it binds too weakly or not at all. In rev-vdW-DF2, 7 differences between them of over 0.2 eV (0.61 on average) were 25% off, and 100% had the right sign. So rev-vdW-DF2 missed our pass mark (0.2 eV and 25%, with differences under 50% off and 85% right in sign). Trends between faces are barely tested. No measured case had a halogen, a precursor or a large ligand, or was on Mo or a compound.", "In all 26 whole reactions that were checked against tabulated enthalpies (of metal halides, carbonyls and RuO₄), all four methods put the way from the gaseous precursor to the film too far uphill, by a mean 1.6 to 1.9 eV a molecule (47% to 57% of the mean size). Their spread doesn't show this error, and how it's shared among the steps is unknown.", "A random 75 early fragments were searched again, about three times as hard and from another seed. In rev-vdW-DF2 that found a state over 0.1 eV lower (3% of a mean formation energy) in 6 of them, by at most 0.8 eV. The larger ones among them had had about 50 to 65 starts on PET-MAD, where later ones have 112."], "first_starts_that_became_something_else_on_PET-MAD": {"Mo(NH)Br* + H*": 74, "MoH(NH)Br*": 5, "Mo(NH)* + Br* + H*": 1, "MoNBr* + 2 H*": 1}, "formation_energy_eV": {"reaction": "Mo(solid) + HBr(g) + NH3(g) → Mo(HBr)(NH)* + H2(g)", "rev-vdW-DF2": 0.35, "r²SCAN+rVV10": 0.38, "optB88-vdW": 0.21, "RPBE": 1.32, "range": "1.11 eV, 196% of their mean size (0.17 eV without RPBE)", "signs": "agree"}, "in_rev-vdW-DF2": {"bonded": "Mo to 4 Mo; N to 2 Mo", "bonds_to_the_slab_Å": {"Mo1–Mo(s)": [2.43, 2.45, 3.04, 3.13], "N4–Mo(s)": [2.16, 2.25]}, "own_bonds_Å": {"Mo1–Br2": 2.59, "Br2–H3": 1.5, "Mo1–N4": 1.93, "N4–H5": 1.02}, "bader_charge_e": -0.34, "bader_charges_e": {"Mo1": 0.63, "Br2": -0.16, "H3": 0.07, "N4": -1.26, "H5": 0.38}, "work_function_eV": {"clean": 4.15, "with_it": 3.5}, "d_band_centre_of_the_bonded_atoms_when_clean_eV": -0.3, "largest_move_of_a_slab_atom_Å": 0.23, "wavenumbers_cm-1": "24 38 90 147 168 209 244 291 405 490 562 640 685 1933 3379", "poses_and_their_eV_above_it_on_the_structures_mesh": [["Mo to 4 Mo; N to 2 Mo", 0.0], ["Mo to 4 Mo; N to 2 Mo", 0.03], ["Mo to 4 Mo; N to 1 Mo", 0.05]], "structure_Å": "Mo1 0.00 0.00 1.49; Br2 -1.78 0.66 3.26; H3 -1.92 -0.42 4.27; N4 1.93 -0.02 1.50; H5 2.64 0.03 2.23; Mo(s) -0.77 -1.46 -0.29; Mo(s) 2.21 1.39 -0.23; Mo(s) -0.69 1.62 -0.21; Mo(s) 2.15 -1.36 -0.19"}, "run_times": ["a search for a fragment's poses with the learned potential PET-MAD (113 atoms): 637 s on 16 vCPUs (AMD EPYC).", "relaxations with a learned potential, and not DFT (113 atoms): 43 s on one shared H100.", "rev-vdW-DF2 relaxation of a slab, 6 runs (108 to 113 atoms): 56 to 807 s each on 16 vCPUs (AMD EPYC, Intel Xeon).", "rev-vdW-DF2 single point on a slab, with a search for lower electronic states, 3 runs (108 to 113 atoms): 31 to 1,487 s each on 16 vCPUs (AMD EPYC, Intel Xeon).", "r²SCAN+rVV10 single point on a slab, with a search for lower electronic states, 2 runs (108 to 113 atoms): 177 to 227 s each on 16 vCPUs (AMD EPYC).", "optB88-vdW single point on a slab, with a search for lower electronic states, 2 runs (108 to 113 atoms): 95 to 122 s each on 16 vCPUs (Intel Xeon).", "RPBE single point on a slab, with a search for lower electronic states, 2 runs (108 to 113 atoms): 104 to 122 s each on 16 vCPUs (Intel Xeon).", "rev-vdW-DF2 force constants of an adsorbate by finite differences in the DFT code (113 atoms): 952 s on 16 vCPUs (AMD EPYC)."]}